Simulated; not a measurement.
{"formula": "Tl5SbS4Cl2", "space_group": "Amm2", "property": "spin–orbit splittings at the band edges", "method": {"name": "r²SCAN with spin–orbit coupling", "program": "dft", "known_error": "In our tests on 11 semiconductors with no atom heavier than tellurium, r²SCAN's split-off energies were typically 5% under the measured ones (in Carrier and Wei, arXiv:cond-mat/0403409), while its gaps are usually too narrow, and its spin splittings have had only one test against measurement (Sakano et al., arXiv:1205.3005)."}, "notes": ["The bands, and so the gap, were made self-consistent with spin–orbit coupling, with no atom moved.", "Coordinates of k are in the reciprocal axes of the conventional cell.", "The remaining notes are on the crystal's structure and ground state.", "Without spin–orbit coupling, the gap in r²SCAN+rVV10 of a halide of Tl or Pb is typically about 10% too narrow."], "caution": "The crystal's structure or ground state is in some doubt; see the notes after the results.", "values": {"r²SCAN_gap_without_the_coupling_eV": 1.5, "r²SCAN_gap_with_the_coupling_eV": 1.42, "valence_top_at": "zone-boundary point k = (0, 1, 0)", "conduction_bottom_at": "near k = (0.5, 0, 0.46)", "valence_spin_splitting_meV": 0, "valence_spin_splitting_coefficient_α_eV_Å": "under 0.05", "conduction_spin_splitting_meV": 0}, "structure": {"cell": {"a": 9.85, "b": 9.74, "c": 7.547}, "sites": [["Tl", "2a", 0, 0, 0], ["Tl", "8f", 0.2532, 0.1851, 0.4156], ["Sb", "2b", 0.5, 0, 0.8638], ["S", "4c", 0.2996, 0, 0.0333], ["S", "4e", 0.5, 0.1999, 0.6927], ["Cl", "4d", 0, 0.1993, 0.6959]], "relaxed_in": "r²SCAN+rVV10", "starting_structure": "a calculated one from the Alexandria database"}, "ground_state": {"method": "r²SCAN+rVV10", "program": "dft", "energy_above_hull_meV_per_atom": 43, "magnetic_order": "none"}, "notes_on_the_results": {"notes": ["Without the coupling, neither edge is a threefold level that lies clear of the other bands, so no split-off energy is given.", "Spins at the valence edge: the band's two branches lie within 1 meV of each other. Near the zone-boundary point k = (0, 1, 0) they have no splitting that is linear in k, or one with a coefficient under 0.05 eV Å. The fit gives about 0.045, which is too small to be resolved here.", "Spins at the conduction edge: the band's two branches lie within 1 meV of each other. The edge is a valley away from the k-points at which time reversal makes them meet, so it has no linear coefficient. Of such points the band comes nearest to the edge at the zone-boundary point k = (0, 1, 0), 298 meV higher, near which its branches part by 2αk, with α of 0.11 eV Å along [0 1 0] and next to nothing across it.", "The remaining notes are on the crystal's structure and ground state.", "The crystal's relaxation moved far from the starting structure."]}, "run_times": {"this_property": ["r²SCAN single point, 2 runs (12 atoms): 19 s (32 k-points) and 38 s (108 k-points) on 4 vCPUs (Intel Xeon).", "r²SCAN single point with band energies (12 atoms, 32 k-points, bands at 55 k-points): 23 s on 16 vCPUs (Intel Xeon).", "r²SCAN single point with band energies, 3 runs (12 atoms, 32 k-points): from 21 s (bands at 10 k-points) to 39 s (bands at 29 k-points) on 4 vCPUs (Intel Xeon), summing to 85 s.", "r²SCAN+SOC single point with band energies (12 atoms, 32 k-points, with a search for the band edges over many further k-points): 58 s on 16 vCPUs (Intel Xeon).", "Together these used 31 vCPU-minutes."]}}